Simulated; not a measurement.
{"formula": "CsBC3BrF9", "space_group": "P2_13", "property": "refractive index and optical absorption", "method": {"name": "r²SCAN by independent particles, moved to HSE06's gap, without excitons, local fields, phonons or spin–orbit coupling", "program": "dft", "known_error": "In our tests on 54 crystals with direct gaps over 1.2 eV, it missed the refractive index measured below the gap by 3% on average, while Abbe numbers were about a quarter too high, and absorption near the edge was often only half the measured."}, "notes": ["The onsets rest on HSE06's gap, which is too narrow in such halides, and leave out excitons, which lower a real edge and so take back part of that error. In our tests on five, that gap lay from 1.5 eV under the measured edge of absorption to 0.3 above it.", "The remaining notes are on the crystal's structure and ground state.", "The gap of a halide in r²SCAN is typically 25 to 35% too narrow, by our tests."], "caution": "Some of these results are doubtful; see the notes after them.", "values": {"refractive_index_at_long_wavelengths": 1.48, "electronic_permittivity": 2.2, "refractive_index_at_589_nm": 1.49, "abbe_number": 72, "onset_of_direct_absorption_at_1_per_μm_eV": 7.65, "onset_above_band_gap_eV": 0.02, "onset_of_direct_absorption_at_10_per_μm_eV": 8.97, "direct_absorption_at_589_nm_per_μm": 0, "efficiency_of_an_ideal_solar_cell_0.5_μm_thick_by_direct_absorption_percent": 0.0}, "structure": {"cell": {"a": 9.842}, "sites": [["Cs", "4a", 0.048, 0.048, 0.048], ["B", "4a", 0.5096, 0.5096, 0.5096], ["C", "12b", 0.0129, 0.9278, 0.6433], ["Br", "4a", 0.6297, 0.6297, 0.6297], ["F", "12b", 0.0094, 0.7361, 0.9507], ["F", "12b", 0.051, 0.3054, 0.8472], ["F", "12b", 0.0933, 0.193, 0.3599]], "relaxed_in": "r²SCAN", "starting_structure": "a measured one from the Crystallography Open Database"}, "ground_state": {"method": "r²SCAN", "program": "dft", "energy_above_hull_meV_per_atom": 368, "magnetic_order": "none"}, "notes_on_the_results": {"notes": ["Every transition is moved up by 0.94 eV, which makes the least direct gap 7.64 eV, as in HSE06. That is also its band gap, to within 0.02 eV.", "The transition across r²SCAN's least direct gap, at Γ, is weak: its Kane energy 2|p|²/m is 0.08 eV, as a mean over polarisations. That is summed over the 5 transitions within about 0.03 eV of the lowest. The first transition at that point whose mean Kane energy is 1 eV or more lies 1.52 eV higher.", "Up to 15 eV, the mean ε₂, smoothed by 0.1 eV, has peaks of 5.7 at 9.2 eV, 2.7 at 10.6 eV, 2.2 at 11.4 eV and 1.7 at 13.0 eV.", "Spin–orbit coupling, which is left out, narrows the least direct gap by 0.13 eV, and may move the onsets by as much."]}, "run_times": {"this_property": ["HSE06 single point (60 atoms, 2×2×2 k-mesh): 23 s on 32 vCPUs (AMD EPYC).", "r²SCAN single point with independent-particle optics (60 atoms, 3×3×3 k-mesh, 411 bands, k·p interpolation between the k-points): 51 s on 16 vCPUs (AMD EPYC).", "r²SCAN single point with independent-particle optics (60 atoms, 3×3×3 k-mesh, 1 k-point for the optics, 143 empty bands): 33 s on 16 vCPUs (AMD EPYC).", "Together these used 35 vCPU-minutes."]}}